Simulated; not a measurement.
{"formula": "SiB6", "space_group": "Pm-3m", "property": "the elastic constants, and the bulk, shear and Young's moduli", "method": {"name": "small strains, starting from the crystal as relaxed in AM05", "program": "VASP 6.6.1", "run_in": "AM05", "as_run": ["VASP strained the relaxed crystal, in AM05."], "by_quantity": ["elastic constant C₁₁, elastic constant C₁₂, elastic constant C₁₃, elastic constant C₃₃, elastic constant C₄₄, elastic constant C₆₆: AM05; from a calculation that gave no moduli"], "in_general": "The cell is strained slightly along each independent direction, its atoms are relaxed, and the elastic constants are read from the stresses, in the ground state's own method and magnetic order. The moduli are Hill's means for a dense polycrystal at 0 K. They say how a perfect crystal gives at first, and nothing of when it yields or breaks. Our DFT code, VASP or ABINIT gives the forces and stresses, and our own scripts fit the constants to them. Outside our DFT code they also relax the atoms, and they correct VASP's stress for its cutoff."}, "notes": ["VASP strained the relaxed crystal, in AM05."], "caution": "Some of these results are doubtful; see the notes after them.", "structure": {"cell": {"a": 4.11}, "sites": [["Si", "1a", 0, 0, 0], ["B", "6f", 0.2001, 0.5, 0.5]], "relaxed_in": "AM05", "starting_structure": "a calculated one from the Materials Project"}, "values": {"bulk_modulus_in_GPa": null, "shear_modulus_in_GPa": null, "Young's_modulus_in_GPa": null}, "notes_on_the_results": {"notes": ["Elastic constants in GPa (atoms relaxed under strains of about 1%): C₁₁ = 418, C₁₂ = 23.5, C₄₄ = −14.5.", "The crystal is mechanically unstable, and has no moduli: the strain ε₆ lowers its energy."], "on_the_method": {"caveats": ["The crystal is mechanically unstable, and has no moduli: the strain ε₆ lowers its energy.", "This cubic structure comes from an early report, and calculations find it mechanically unstable. Real SiB₆ is a far larger, disordered orthorhombic crystal."]}}, "run_times": {"this_calculation": ["The learned potential PET-OMat, finite-difference Hessian to precondition DFT's relaxation, 2 runs (7 atoms): 9 to 10 s each on 4 vCPUs (AMD EPYC).", "VASP, AM05 relaxation in a fixed cell for the elastic constants, 2 runs (7 atoms, 17×17×17 k-mesh, 3 steps): 2.5 to 2.8 min each on 16 vCPUs.", "Together these used 86 vCPU-minutes."]}}